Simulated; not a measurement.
{"step": "CH2C* → CHC* + H*", "face": "MnP-type RhSi(011)", "about": "Part of a network of reactions for the thermal atomic layer deposition of RhSi on itself. The slab was cut from the crystal at rev-vdW-DF2's lattice (a = 5.570, b = 3.107, c = 6.393 Å), and is 7.0 Å thick, with its lowest 50% of atoms held and Si outermost. In rev-vdW-DF2 it had the lowest surface energy of 38 endings of 9 low-index faces that aren't polar, each in its smallest cell, at chemical potentials midway between those of the film's equilibria with its two neighbouring solids. In rev-vdW-DF2's tests of this slab with Cl, CO and an adatom, a finer k-mesh than the energies' moved an energy of adsorption by up to 0.02 eV (1.2%), and more held layers by 0.05 eV (3.8%), where the percentages are of those energies' mean size. The film is taken to be this form of the crystal, though it may grow in another, or be amorphous.", "method": "Plane-wave PAW DFT in our DFT code. rev-vdW-DF2 made the structures and vibrations, from starts that learned potentials proposed, and r²SCAN+rVV10, optB88-vdW and RPBE are single points on those structures. optB88-vdW is close kin to rev-vdW-DF2, so their agreement shows little, and RPBE has no dispersion, so it binds large fragments too weakly. A star marks what is adsorbed. Each fragment is alone in its cell on a clean face, where a film that grows is crowded and rough. Energies are electronic, with no zero-point energy unless they say so. The slab is Rh48Si48, with its lowest 48 atoms held, in a cell of 1.58 nm² by 22.5 Å, with a dipole correction. Its k-mesh is 2×2 shifted for structures and 2×2 shifted for energies, which are extrapolated from a Gaussian smearing of 0.2 eV. Each energy had a search for lower electronic states. rev-vdW-DF2's also tested for a magnet, and the other methods have spin only where it found one. Wavenumbers are with the slab held still, so by the reduced mass the stretch of a bond to one of its atoms is too low, by up to about half where that atom is much the lighter. Reactants and products are each at their lowest found, and apart, from runs that aren't among those timed here. Atoms count as bonded within 1.22 times the sum of their covalent radii plus 0.1 Å, and hollows of different stacking aren't told apart.", "search": "The learned potential PET-MAD began 18 scans and 40 guesses with the bonds half made, and refined the lowest, which it also tried at 24 other places. Another learned potential climbed from 32 copies of the lowest tops. DFT tried 2 of the lowest paths, and a lower one may exist. Moves between sites and conformers are taken to be faster than the step. One calculator jumped between all these structures, which is the likely cause of any warning on its trajectory's energy.", "known_errors": ["Against 15 barriers of small molecules on Ru, Rh, Ir and NiAl, derived from measurements (three are those of functionals that match molecular beams, one of them RPBE), the mean absolute error was 0.41 eV (46% of the mean size) in rev-vdW-DF2, 0.50 (55%) in r²SCAN+rVV10, 0.35 (39%) in optB88-vdW and 0.16 (18%) in RPBE. On average rev-vdW-DF2 put the 7 from the gas 0.56 eV (77%) too low, the 5 splittings on the surface 0.29 eV (31%) too low and the 3 recombinations 0.28 eV (22%) too high. In rev-vdW-DF2, 29 differences between them of over 0.2 eV (0.87 on average) were 58% off, and 86% had the right sign. So rev-vdW-DF2 missed our pass mark (0.2 eV and 25%, with differences under 50% off and 85% right in sign). RPBE met it. Trends between faces are barely tested. No measured case had a halogen, a precursor or a large ligand, or was on Mo or a silicide.", "A random 162 steps were searched again on PET-MAD alone, about three times as hard and from another seed. In rev-vdW-DF2 its top was over 0.1 eV lower (about 14% of a typical barrier) in 24, and that much higher in 11. Only 10 of the lower ones were converged saddles that lead to the products, and those were at most 0.5 eV lower.", "As a test of the program alone, VASP made r²SCAN+rVV10 single points on the same structures for 1099 steps of smaller fragments without spin. Its barriers differed from our DFT code's by a mean 0.004 eV (0.6% of their mean size), and by at most 0.03."], "outcome": "The top is a saddle that was converged on DFT's forces, with a negative curvature along its mode. DFT relaxations from its two sides gave the structures before and after it. Those could stop at 0.05 eV/Å, so either may be a shelf and no true minimum.", "top_above_the_reactants_eV": {"rev-vdW-DF2": 1.13, "r²SCAN+rVV10": 1.17, "optB88-vdW": 1.2, "RPBE": 1.29, "range": "0.16 eV, 13% of their mean size (0.07 eV without RPBE)"}, "reaction_energy_eV": {"rev-vdW-DF2": 0.24, "r²SCAN+rVV10": 0.19, "optB88-vdW": 0.2, "RPBE": 0.31, "range": "0.12 eV, 51% of their mean size (0.05 eV without RPBE)", "signs": "agree"}, "rates": {"about": "By transition-state theory, at kT/h over the highest in free energy of the top and the two sides, with no tunnelling, diffusion or count of equivalent paths. Where two fragments meet, a constant is per site, and is to be multiplied by both coverages. The adsorbate's atoms vibrate harmonically on a rigid slab, with imaginary modes and those under 50 cm⁻¹ raised to that, which understates the entropy of what is loosely bound.", "°C": [200, 300, 400], "forward": {"rev-vdW-DF2_zero_point_change_to_the_top_eV": -0.14, "rev-vdW-DF2_prefactor_over_the_top_at_300_°C_per_s": "6.6e+12", "log10_rate_constant_per_s": {"rev-vdW-DF2": [2.2, 4.1, 5.4], "r²SCAN+rVV10": [1.9, 3.8, 5.2], "optB88-vdW": [1.5, 3.5, 5.0], "RPBE": [0.6, 2.7, 4.3], "range": [1.6, 1.4, 1.1], "range_without_RPBE": [0.7, 0.6, 0.4]}}, "backward": {"rev-vdW-DF2_zero_point_change_to_the_top_eV": -0.05, "rev-vdW-DF2_prefactor_over_the_top_at_300_°C_per_s": "6.5e+12", "log10_rate_constant_per_s": {"rev-vdW-DF2": [3.7, 5.3, 6.5], "r²SCAN+rVV10": [2.9, 4.6, 5.9], "optB88-vdW": [2.7, 4.5, 5.7], "RPBE": [2.8, 4.6, 5.8], "range": [1.0, 0.8, 0.8], "range_without_RPBE": [1.0, 0.8, 0.8]}}}, "in_rev-vdW-DF2": {"apart": {"CH2C*": "C to 2 Rh and 2 Si; C to 1 Si", "CHC*": "C to 2 Rh and 1 Si; C to 1 Rh and 1 Si", "H*": "H to 1 Si"}, "along_the_path": {"before": {"eV_against_the_top_on_the_structures_mesh": -1.14, "parting_C2–H3_Å": 1.1, "bonded": "C to 2 Rh and 2 Si; C to 1 Si"}, "top": {"eV_against_the_top_on_the_structures_mesh": 0.0, "parting_C2–H3_Å": 1.54, "bonded": "C to 2 Rh and 1 Si; C to 1 Rh and 1 Si; H to 1 Rh"}, "after": {"eV_against_the_top_on_the_structures_mesh": -0.8, "parting_C2–H3_Å": 2.78, "bonded": "C to 2 Rh and 1 Si; C to 1 Rh and 1 Si; H to 2 Rh"}}, "at_the_top": {"bonds_to_the_slab_Å": {"C1–Si(s)": [1.79], "C1–Rh(s)": [2.1, 2.22], "C2–Si(s)": [1.89], "C2–Rh(s)": [2.29], "H3–Rh(s)": [1.69]}, "own_bonds_Å": {"C1–C2": 1.44, "C2–H4": 1.1}, "bader_charge_e": -1.61, "bader_charges_e": {"C1": -1.02, "C2": -0.68, "H3": -0.0, "H4": 0.09}, "work_function_eV": {"clean": 4.84, "with_it": 4.63}, "d_band_centre_of_the_bonded_atoms_when_clean_eV": -2.06, "largest_move_of_a_slab_atom_Å": 0.44, "wavenumbers_cm-1": "861i 266 383 467 547 594 623 957 1040 1201 1668 3013", "structure_Å": "C1 0.00 0.00 0.92; C2 1.30 0.25 1.49; H3 2.22 -0.90 1.03; H4 1.59 0.02 2.52; Rh(s) -0.47 1.05 -0.83; Rh(s) 1.46 -0.90 -0.48; Si(s) -0.93 -1.40 0.31; Si(s) 1.77 1.56 0.20"}}, "run_times": ["a search for a fragment's poses with the learned potential PET-MAD (100 atoms): 212 s on 16 vCPUs (AMD EPYC).", "a search for a step's saddles with the learned potential PET-MAD (100 atoms): 990 s on 16 vCPUs (AMD EPYC).", "rev-vdW-DF2 search for a saddle and its ends in our DFT code, with the learned potential PET-MAD choosing the steps (100 atoms): 633 s on 16 vCPUs (AMD EPYC).", "rev-vdW-DF2 relaxation of a slab in our DFT code (96 atoms): 34 s on 16 vCPUs (AMD EPYC).", "rev-vdW-DF2 single point on a slab in our DFT code, with a search for lower electronic states, 3 runs (96 to 100 atoms): 20 to 224 s each on 16 vCPUs (AMD EPYC).", "r²SCAN+rVV10 single point on a slab in our DFT code, with a search for lower electronic states, 2 runs (96 to 100 atoms): 97 to 98 s each on 16 vCPUs (AMD EPYC).", "optB88-vdW single point on a slab in our DFT code, with a search for lower electronic states, 2 runs (96 to 100 atoms): 29 to 34 s each on 16 vCPUs (AMD EPYC).", "RPBE single point on a slab in our DFT code, with a search for lower electronic states, 2 runs (96 to 100 atoms): 19 to 22 s each on 16 vCPUs (AMD EPYC).", "searches for saddles and their ends with a learned potential, and not DFT (100 atoms): 11 s on one shared H100.", "rev-vdW-DF2 force constants of an adsorbate by finite differences in our DFT code (100 atoms): 322 s on 16 vCPUs (AMD EPYC)."]}